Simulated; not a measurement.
{"step": "CH3NH2* → CH2NH2* + H*", "face": "TaSi₂(10-12)", "about": "Part of a network of reactions for the thermal atomic layer deposition of TaSi2 on itself. The slab was cut from the crystal at rev-vdW-DF2's lattice (a = 4.800, c = 6.586 Å), and is 7.6 Å thick, with its lowest 52% of atoms held and Si outermost. In rev-vdW-DF2 it had the lowest surface energy of 24 endings of 6 low-index faces that aren't polar, each in its smallest cell, at chemical potentials midway between those of the film's equilibria with its two neighbouring solids. In rev-vdW-DF2's tests of this slab with Cl, CO and an adatom, a finer k-mesh than the energies' moved an energy of adsorption by up to 0.009 eV (0.6%), a wider cell (where the site was the same) by 0.01 eV (0.7%), and more held layers by 0.06 eV (3.8%), where the percentages are of those energies' mean size.", "method": "Plane-wave PAW DFT in our DFT code. rev-vdW-DF2 made the structures and vibrations, from starts that learned potentials proposed, and r²SCAN+rVV10, optB88-vdW and RPBE are single points on those structures. optB88-vdW is close kin to rev-vdW-DF2, so their agreement shows little, and RPBE has no dispersion, so it binds large fragments too weakly. A star marks what is adsorbed. Each fragment is alone in its cell on a clean face, where a film that grows is crowded and rough. Energies are electronic, with no zero-point energy unless they say so. The slab is Ta27Si60, with its lowest 45 atoms held, in a cell of 1.53 nm² by 25 Å, with a dipole correction. Its k-mesh is 2×2 shifted for structures and 3×3 shifted for energies, which are extrapolated from a Gaussian smearing of 0.2 eV. Each energy had a search for lower electronic states. rev-vdW-DF2's also tested for a magnet, and the other methods have spin only where it found one. Wavenumbers are with the slab held still, so by the reduced mass the stretch of a bond to one of its atoms is too low, by up to about half where that atom is much the lighter. Reactants and products are each at their lowest found, and apart, from runs that aren't among those timed here. Free molecules and solids were relaxed in rev-vdW-DF2 too, in cells and meshes of their own, and each method has one cutoff for them and the slab. Atoms count as bonded within 1.22 times the sum of their covalent radii plus 0.1 Å, and hollows of different stacking aren't told apart.", "search": "The learned potential PET-MAD began 18 scans and 40 guesses with the bonds half made, and refined the lowest, which it also tried at 24 other places. Another learned potential climbed from 32 copies of the lowest tops. DFT tried 4 of the lowest paths, and a lower one may exist. Moves between sites and conformers are taken to be faster than the step. One calculator jumped between all these structures, which is the likely cause of any warning on its trajectory's energy.", "known_errors": ["Against 15 barriers of small molecules on Ru, Rh, Ir and NiAl, derived from measurements (three are those of functionals that match molecular beams, one of them RPBE), the mean absolute error was 0.41 eV (46% of the mean size) in rev-vdW-DF2, 0.50 (55%) in r²SCAN+rVV10, 0.35 (39%) in optB88-vdW and 0.16 (18%) in RPBE. On average rev-vdW-DF2 put the 7 from the gas 0.56 eV (77%) too low, the 5 splittings on the surface 0.29 eV (31%) too low and the 3 recombinations 0.28 eV (22%) too high. In rev-vdW-DF2, 29 differences between them of over 0.2 eV (0.87 on average) were 58% off, and 86% had the right sign. So rev-vdW-DF2 missed our pass mark (0.2 eV and 25%, with differences under 50% off and 85% right in sign). RPBE met it. Trends between faces are barely tested. No measured case had a halogen, a precursor or a large ligand, or was on Mo or a silicide.", "A random 162 steps were searched again on PET-MAD alone, about three times as hard and from another seed. In rev-vdW-DF2 its top was over 0.1 eV lower (about 14% of a typical barrier) in 24, and that much higher in 11. Only 10 of the lower ones were converged saddles that lead to the products, and those were at most 0.5 eV lower.", "As a test of the program alone, VASP made r²SCAN+rVV10 single points on the same structures for 1099 steps of smaller fragments without spin. Its barriers differed from our DFT code's by a mean 0.004 eV (0.6% of their mean size), and by at most 0.03."], "outcome": "The top is a saddle that was converged on DFT's forces, with a negative curvature along its mode. DFT relaxations from its two sides gave the structures before and after it. Those could stop at 0.05 eV/Å, so either may be a shelf and no true minimum.", "top_above_the_reactants_eV": {"rev-vdW-DF2": 1.35, "r²SCAN+rVV10": 1.38, "optB88-vdW": 1.46, "RPBE": 1.65, "range": "0.30 eV, 21% of their mean size (0.11 eV without RPBE)"}, "top_above_the_free_molecule_eV": {"rev-vdW-DF2": 0.3, "r²SCAN+rVV10": 0.25, "optB88-vdW": 0.42, "RPBE": 1.23, "range": "0.98 eV, 178% of their mean size (0.17 eV without RPBE)", "signs": "agree"}, "reaction_energy_eV": {"rev-vdW-DF2": -0.29, "r²SCAN+rVV10": -0.42, "optB88-vdW": -0.27, "RPBE": 0.0, "range": "0.42 eV, 171% of their mean size (0.15 eV without RPBE)", "signs": "too near zero to tell"}, "rates": {"about": "By transition-state theory, at kT/h over the highest in free energy of the top and the two sides, with no tunnelling, diffusion or count of equivalent paths. Where two fragments meet, a constant is per site, and is to be multiplied by both coverages. The adsorbate's atoms vibrate harmonically on a rigid slab, with imaginary modes and those under 50 cm⁻¹ raised to that, which understates the entropy of what is loosely bound.", "°C": [200, 300, 400], "forward": {"rev-vdW-DF2_zero_point_change_to_the_top_eV": -0.18, "rev-vdW-DF2_prefactor_over_the_top_at_300_°C_per_s": "1.3e+12", "log10_rate_constant_per_s": {"rev-vdW-DF2": [-0.4, 1.8, 3.4], "r²SCAN+rVV10": [-0.7, 1.6, 3.2], "optB88-vdW": [-1.6, 0.8, 2.5], "RPBE": [-3.6, -0.9, 1.1], "range": [3.2, 2.7, 2.3], "range_without_RPBE": [1.2, 1.0, 0.9]}}, "backward": {"rev-vdW-DF2_zero_point_change_to_the_top_eV": -0.06, "rev-vdW-DF2_prefactor_over_the_top_at_300_°C_per_s": "1.3e+13", "log10_rate_constant_per_s": {"rev-vdW-DF2": [-3.8, -0.8, 1.3], "r²SCAN+rVV10": [-5.4, -2.1, 0.2], "optB88-vdW": [-4.8, -1.6, 0.6], "RPBE": [-3.9, -0.9, 1.2], "range": [1.6, 1.3, 1.1], "range_without_RPBE": [1.6, 1.3, 1.1]}}, "from_the_gas": {"about": "Of an ideal gas that is trapped at every collision, and then either leaves or takes this step, on 15 sites a nm².", "collisions_per_site_and_s_at_10_Pa": [14000.0, 13000.0, 12000.0], "log10_chance_per_collision": {"rev-vdW-DF2": [-7.2, -6.7, -6.3], "r²SCAN+rVV10": [-6.6, -6.2, -5.9], "optB88-vdW": [-8.4, -7.7, -7.2], "RPBE": [-17.0, -14.8, -13.2], "range": [10.4, 8.6, 7.3], "range_without_RPBE": [1.8, 1.5, 1.3]}}}, "in_rev-vdW-DF2": {"apart": {"CH3NH2*": "N to 1 Ta", "CH2NH2*": "C to 1 Si; N to 1 Ta", "H*": "H to 1 Si and 1 Ta"}, "along_the_path": {"before": {"eV_against_the_top_on_the_structures_mesh": -1.26, "parting_C1–H2_Å": 1.1, "bonded": "N to 1 Si"}, "top": {"eV_against_the_top_on_the_structures_mesh": 0.0, "parting_C1–H2_Å": 1.53, "bonded": "C to 1 Ta; H to 1 Ta; N to 1 Si"}, "after": {"eV_against_the_top_on_the_structures_mesh": -0.54, "parting_C1–H2_Å": 2.3, "bonded": "C to 1 Ta; H to 2 Ta; N to 1 Si"}}, "at_the_top": {"bonds_to_the_slab_Å": {"C1–Ta(s)": [2.49], "H2–Ta(s)": [1.89], "N5–Si(s)": [1.94]}, "own_bonds_Å": {"C1–H3": 1.1, "C1–H4": 1.1, "C1–N5": 1.5, "N5–H6": 1.03, "N5–H7": 1.03}, "bader_charge_e": -0.51, "bader_charges_e": {"C1": 0.0, "H2": -0.16, "H3": 0.06, "H4": 0.04, "N5": -1.22, "H6": 0.39, "H7": 0.39}, "work_function_eV": {"clean": 4.94, "with_it": 4.28}, "d_band_centre_of_the_bonded_atoms_when_clean_eV": 0.61, "largest_move_of_a_slab_atom_Å": 0.25, "wavenumbers_cm-1": "1129i 123 187 210 341 422 614 652 707 910 1037 1096 1148 1253 1385 1519 1582 2962 3020 3201 3313", "structure_Å": "C1 0.00 0.00 1.13; H2 -0.81 0.17 -0.16; H3 0.29 -0.92 1.66; H4 -0.94 0.36 1.56; N5 1.04 1.07 1.30; H6 1.93 0.64 1.59; H7 0.79 1.79 2.00; Ta(s) 0.39 -0.89 -1.17; Si(s) 1.40 1.74 -0.48"}}, "notes": ["No barrier was sought between the gas and its adsorbed state."], "run_times": ["a search for a fragment's poses with the learned potential PET-MAD (94 atoms): 149 s on 16 vCPUs (AMD EPYC).", "a search for a step's saddles with the learned potential PET-MAD (94 atoms): 1,063 s on 16 vCPUs (AMD EPYC).", "rev-vdW-DF2 search for a saddle and its ends in our DFT code, with the learned potential PET-MAD choosing the steps, 2 runs (94 atoms): 732 to 846 s each on 16 vCPUs (AMD EPYC, Intel Xeon).", "rev-vdW-DF2 relaxation of a slab in our DFT code (87 atoms): 36 s on 16 vCPUs (AMD EPYC).", "rev-vdW-DF2 single point on a slab in our DFT code, with a search for lower electronic states, 3 runs (87 to 94 atoms): 24 to 328 s each on 16 vCPUs (AMD EPYC).", "r²SCAN+rVV10 single point on a slab in our DFT code, with a search for lower electronic states, 2 runs (87 to 94 atoms): 135 to 458 s each on 16 vCPUs (AMD EPYC, Intel Xeon).", "optB88-vdW single point on a slab in our DFT code, with a search for lower electronic states, 2 runs (87 to 94 atoms): 43 to 159 s each on 16 vCPUs (AMD EPYC, Intel Xeon).", "RPBE single point on a slab in our DFT code, with a search for lower electronic states, 2 runs (87 to 94 atoms): 48 to 101 s each on 16 vCPUs (AMD EPYC, Intel Xeon).", "searches for saddles and their ends with a learned potential, and not DFT (94 atoms): 24 s on one shared H100.", "rev-vdW-DF2 force constants of an adsorbate by finite differences in our DFT code, 2 runs (94 atoms): 487 to 517 s each on 16 vCPUs (AMD EPYC, Intel Xeon)."]}